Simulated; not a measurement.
{"material": "amorphous SiO₂/largely crystalline HfO₂ with an oxide layer of V, at 3.6×10¹⁴ cations/cm²", "family": "thinner and thicker dipole layers between amorphous silica and largely crystalline hafnia", "design": {"dopant": "V", "codopant": null, "share": 50, "cations": 4}, "added_cations_1e14_per_cm2": {"V": 3.63}, "method": "Learned potentials made this structure. NEP89 quenched the two films, and PET-MAD relaxed them, and then, with every mass set to 25 u, melted the middle of the stack at 5000 K, held it at 3200 K for 4.5 ps, cooled it to 1400 K in 9 ps and then to 100 K, and relaxed it. r²SCAN at 500 eV (PAW, Γ point, dipole correction) then relaxed it for up to 12 steps, towards 0.12 eV/Å. Atoms tagged 0 stayed where the potentials put them, and those tagged 2 moved as one body. The undoped stacks' and crystalline oxides' values were calculated beforehand in the DFT code, with the same PAW files. A threshold shift is the vacuum step of a blank, which is the same stack with a layer of HfO₂, less this stack's. The blank's layer has as many cations as this one. What HSE06 adds to the blank is taken from a blank with eight. No cell was tested for whether bonds still join the silica to the hafnia.", "check_against_measurements": "At this dose the method failed its check. With La, Al and Y, mean shifts from the blank were 0.165 V off, where predicting no shift gives 0.166, though the three came out in the measured order. From the stack with no layer, which wasn't the check's zero, they were 0.05 V off. The measured values were interpolated or scaled from other doses, and the other elements and quantities are unchecked at this one. No measured shift was compared for V.", "limits": "There is no silicon channel, gate metal or fixed charge, and the layer was put at the interface by hand. The potentials have no explicit long-range electrostatics. PET-MAD's energies favour large dipoles more than r²SCAN's do, so it probably exaggerates differences between layers. The slab's free faces can set its gap. The melt's height is fixed by an assumed volume for each oxide, which the added thickness mostly repeats.", "note": "This is one small glass. Its step scatters from glass to glass by 0.6 to 1.2 V, depending on the layer, so only the mean of many is a prediction. A state's shares are as the DFT code divides it among the atoms, and another division would give other shares.", "zero_of_the_shifts": "The blank only adds HfO₂ to HfO₂, which should shift nothing, yet its vacuum step lies 0.21 ± 0.05 V from that of the stack with no layer, for an unknown cause. So the zero of these shifts is unsure by about that much, and those from the blank were mostly more negative than the measured ones. This layer's mean shift is negative from the blank and positive from the stack with no layer, so the calculation doesn't show which way it moves a threshold.", "threshold_shift_of_all_cells_V": {"mean": -0.183, "standard_error": 0.064, "cells": 127, "mean_from_the_stack_with_no_layer": 0.032}, "r2SCAN": {"vacuum_step_hafnia_less_silica_eV": -1.033, "slab_gap_eV": 1.761, "highest_filled_state_shares": {"O": 0.95, "Si": 0.0, "Hf": 0.05, "V": 0.0}, "lowest_empty_state_shares": {"O": 0.24, "Si": 0.0, "Hf": 0.03, "V": 0.73}, "threshold_shift_V": 0.369, "largest_force_left_eV_per_angstrom": 0.095, "dopants": {"V": {"effective_coordination_number": 3.95, "oxygen_bond_angstrom": 1.722, "share_of_its_oxygens_on_Si": 0.19, "share_of_its_oxygens_on_Hf": 0.75}}, "Si_O_Si_bridges": 43, "oxygens_on_one_Si": 10, "O_O_bonds": 0}, "structure_from_the_learned_potentials": {"cell_angstrom": [10.5, 10.5, 28.0], "elements": "O O O O O O O O O Si O O Si Si O Si Si Si O O O O O O O Si O O O O O Si O O O O O O O O O O Si Si Si O Si O O O Si O O O Si Si O O Si Si Si O Si O Si Si O O Si O Si Si O Hf O O Hf Hf Hf O O Hf Hf O O O O Hf O O O O Hf Hf Hf Hf Hf O O O O Hf Hf O O O Hf O Hf O O O Hf Hf O O Hf O O Hf O Hf O O O Hf Hf O O O O O O Hf O O O O O O O O O O O V O O O O O V V O O O V O", "tags": "01101110110101000101001000100111001000011100110111111101000100000100111121112212122111121122111111222112222212221121222222121221111122122212111111111111111111", "positions_angstrom": [[2.528, 2.356, 7.691], [2.962, 6.053, 10.266], [8.466, 10.208, 10.578], [9.384, 2.866, 5.418], [2.305, 2.324, 12.224], [1.106, 4.447, 11.422], [0.034, 6.798, 11.769], [5.701, 1.542, 8.076], [3.953, 2.096, 10.053], [2.874, 7.549, 9.663], [9.777, 0.232, 5.688], [9.072, 7.821, 9.944], [1.121, 2.605, 8.465], [10.425, 2.54, 14.246], [4.651, 5.591, 5.148], [5.046, 5.304, 8.302], [5.757, 1.38, 6.463], [9.543, 9.368, 9.719], [10.267, 6.33, 7.503], [7.064, 2.808, 13.089], [6.161, 8.542, 7.806], [0.676, 4.146, 8.308], [2.215, 8.117, 11.09], [8.3, 8.687, 6.136], [2.06, 7.514, 8.289], [2.782, 2.344, 6.072], [2.914, 0.045, 11.221], [6.246, 7.569, 5.363], [6.214, 5.723, 7.27], [1.224, 9.605, 13.007], [0.484, 9.777, 10.344], [9.247, 6.481, 10.863], [2.756, 3.814, 5.384], [6.211, 10.37, 5.989], [6.501, 2.114, 10.569], [10.495, 1.789, 7.623], [9.468, 9.701, 8.142], [2.093, 6.323, 5.979], [4.251, 1.66, 5.85], [3.974, 8.682, 9.32], [0.928, 2.208, 10.036], [6.248, 8.834, 10.457], [6.706, 8.83, 6.309], [8.045, 3.649, 6.004], [1.632, 9.609, 11.477], [7.646, 8.453, 12.571], [3.29, 5.213, 5.967], [2.67, 6.164, 13.826], [10.294, 2.594, 12.623], [5.253, 6.565, 9.325], [3.487, 1.521, 11.498], [5.494, 3.992, 9.102], [6.779, 0.248, 12.397], [8.052, 6.06, 11.895], [1.117, 7.121, 7.018], [6.293, 1.747, 12.138], [1.428, 1.684, 5.423], [7.371, 4.934, 5.176], [9.78, 4.975, 8.27], [0.97, 2.881, 11.526], [6.162, 5.963, 5.665], [6.855, 2.518, 6.028], [9.676, 9.382, 6.571], [8.59, 4.231, 7.444], [10.389, 1.69, 5.992], [5.5, 8.172, 9.209], [3.717, 4.89, 7.497], [0.492, 8.458, 6.326], [7.285, 9.556, 11.465], [9.298, 5.277, 9.777], [5.406, 2.424, 9.407], [7.296, 6.949, 13.027], [3.512, 9.04, 22.852], [3.074, 2.84, 15.835], [9.214, 3.356, 15.047], [3.932, 3.826, 14.326], [1.763, 2.639, 22.422], [1.764, 7.888, 22.419], [0.036, 4.087, 16.797], [7.015, 6.599, 22.788], [1.546, 2.928, 17.525], [3.512, 5.224, 21.321], [5.264, 7.887, 22.42], [6.277, 2.665, 18.523], [6.722, 2.035, 15.694], [5.562, 6.748, 17.982], [1.651, 5.728, 16.781], [0.017, 10.474, 21.321], [3.773, 1.78, 17.452], [0.155, 6.568, 14.792], [0.011, 3.79, 22.845], [5.262, 9.354, 21.032], [1.373, 10.261, 14.91], [1.879, 1.17, 18.531], [5.302, 4.691, 18.483], [1.853, 6.126, 11.935], [4.882, 5.424, 14.838], [8.011, 7.032, 14.557], [0.014, 6.6, 22.788], [3.515, 1.35, 22.794], [1.764, 4.103, 21.03], [9.956, 9.63, 17.668], [1.782, 6.55, 18.747], [8.766, 9.358, 21.028], [1.766, 1.377, 20.84], [8.767, 6.629, 20.834], [8.763, 2.637, 22.415], [0.014, 9.041, 22.846], [8.176, 1.803, 18.755], [7.011, 3.788, 22.841], [5.26, 1.375, 20.834], [7.015, 1.348, 22.785], [8.879, 6.431, 18.694], [5.181, 0.781, 18.527], [5.263, 6.626, 20.836], [1.239, 10.441, 17.04], [5.262, 2.638, 22.415], [8.763, 4.106, 21.027], [8.769, 1.378, 20.832], [0.013, 5.223, 21.32], [1.766, 6.625, 20.836], [7.014, 10.472, 21.319], [0.078, 0.322, 19.224], [3.514, 3.791, 22.847], [9.324, 5.793, 16.761], [7.013, 5.223, 21.32], [3.514, 10.473, 21.325], [9.266, 3.222, 17.929], [8.664, 0.538, 17.359], [4.505, 4.421, 16.715], [3.458, 5.24, 19.197], [5.204, 9.538, 17.364], [1.766, 9.352, 21.028], [8.765, 7.89, 22.416], [0.06, 5.315, 19.106], [3.513, 6.598, 22.792], [0.014, 1.349, 22.791], [5.261, 4.105, 21.025], [8.394, 7.969, 17.317], [7.014, 9.039, 22.845], [3.434, 0.11, 19.27], [1.111, 3.412, 15.013], [7.226, 5.298, 19.148], [2.768, 1.093, 14.959], [4.726, 1.674, 12.501], [9.133, 7.374, 15.773], [5.819, 6.43, 13.305], [4.298, 7.172, 15.765], [9.965, 8.873, 15.631], [1.979, 8.306, 15.506], [6.973, 0.17, 19.267], [7.383, 3.158, 14.794], [4.588, 7.932, 17.307], [0.11, 7.832, 18.604], [3.093, 7.927, 18.168], [6.736, 4.669, 15.213], [1.767, 6.7, 15.25], [10.375, 1.024, 14.709]]}, "structure_after_r2SCAN": {"cell_angstrom": [10.5, 10.5, 28.0], "elements": "O O O O O O O O O Si O O Si Si O Si Si Si O O O O O O O Si O O O O O Si O O O O O O O O O O Si Si Si O Si O O O Si O O O Si Si O O Si Si Si O Si O Si Si O O Si O Si Si O Hf O O Hf Hf Hf O O Hf Hf O O O O Hf O O O O Hf Hf Hf Hf Hf O O O O Hf Hf O O O Hf O Hf O O O Hf Hf O O Hf O O Hf O Hf O O O Hf Hf O O O O O O Hf O O O O O O O O O O O V O O O O O V V O O O V O", "tags": "01101110110101000101001000100111001000011100110111111101000100000100111121112212122111121122111111222112222212221121222222121221111122122212111111111111111111", "positions_angstrom": [[2.528, 2.356, 7.691], [3.015, 6.001, 10.219], [8.52, 10.145, 10.631], [9.384, 2.866, 5.418], [2.258, 2.167, 12.21], [1.209, 4.355, 11.363], [0.014, 6.682, 11.769], [5.701, 1.542, 8.076], [3.933, 2.069, 10.049], [2.9, 7.5, 9.638], [9.777, 0.232, 5.688], [9.098, 7.781, 9.926], [1.121, 2.605, 8.465], [10.371, 2.438, 14.196], [4.651, 5.591, 5.148], [5.046, 5.304, 8.302], [5.757, 1.38, 6.463], [9.558, 9.33, 9.708], [10.267, 6.33, 7.503], [7.011, 2.822, 13.048], [6.161, 8.542, 7.806], [0.676, 4.146, 8.308], [2.198, 8.043, 11.045], [8.3, 8.687, 6.136], [2.06, 7.514, 8.289], [2.782, 2.344, 6.072], [2.947, -0.054, 11.173], [6.246, 7.569, 5.363], [6.214, 5.723, 7.27], [1.185, 9.516, 12.924], [0.521, 9.733, 10.264], [9.229, 6.438, 10.844], [2.756, 3.814, 5.384], [6.211, 10.37, 5.989], [6.484, 2.082, 10.549], [10.495, 1.789, 7.623], [9.468, 9.701, 8.142], [2.093, 6.323, 5.979], [4.251, 1.66, 5.85], [3.993, 8.639, 9.315], [0.909, 2.153, 10.011], [6.26, 8.883, 10.437], [6.706, 8.83, 6.309], [8.045, 3.649, 6.004], [1.64, 9.544, 11.414], [7.525, 8.391, 12.597], [3.29, 5.213, 5.967], [2.652, 6.003, 13.746], [10.263, 2.597, 12.579], [5.317, 6.55, 9.342], [3.478, 1.433, 11.472], [5.469, 3.982, 9.101], [6.852, 0.258, 12.41], [7.978, 6.034, 11.803], [1.117, 7.121, 7.018], [6.283, 1.716, 12.114], [1.428, 1.684, 5.423], [7.371, 4.934, 5.176], [9.78, 4.975, 8.27], [0.968, 2.807, 11.503], [6.162, 5.963, 5.665], [6.855, 2.518, 6.028], [9.676, 9.382, 6.571], [8.59, 4.231, 7.444], [10.389, 1.69, 5.992], [5.526, 8.161, 9.215], [3.717, 4.89, 7.497], [0.492, 8.458, 6.326], [7.299, 9.531, 11.493], [9.294, 5.228, 9.774], [5.384, 2.414, 9.403], [7.202, 6.855, 12.961], [3.416, 8.747, 22.727], [3.012, 2.664, 15.777], [9.149, 3.217, 15.003], [3.859, 3.638, 14.241], [1.667, 2.346, 22.297], [1.668, 7.596, 22.294], [-0.022, 3.888, 16.818], [6.919, 6.306, 22.663], [1.483, 2.716, 17.494], [3.416, 4.932, 21.196], [5.168, 7.595, 22.295], [6.199, 2.409, 18.425], [6.657, 1.895, 15.606], [5.482, 6.523, 17.867], [1.615, 5.556, 16.694], [-0.079, 10.182, 21.196], [3.691, 1.579, 17.392], [0.133, 6.375, 14.716], [-0.085, 3.497, 22.72], [5.166, 9.062, 20.907], [1.3, 10.128, 14.834], [1.797, 0.935, 18.444], [5.22, 4.46, 18.387], [1.859, 6.059, 11.87], [4.795, 5.235, 14.753], [7.975, 6.812, 14.452], [-0.082, 6.308, 22.663], [3.419, 1.057, 22.669], [1.668, 3.811, 20.905], [9.863, 9.394, 17.566], [1.698, 6.333, 18.644], [8.67, 9.066, 20.903], [1.67, 1.084, 20.715], [8.671, 6.337, 20.709], [8.667, 2.344, 22.29], [-0.082, 8.749, 22.721], [8.084, 1.534, 18.642], [6.915, 3.495, 22.716], [5.164, 1.083, 20.709], [6.919, 1.056, 22.66], [8.776, 6.215, 18.576], [5.088, 0.535, 18.426], [5.167, 6.334, 20.711], [1.131, 10.247, 16.937], [5.166, 2.345, 22.29], [8.667, 3.814, 20.902], [8.673, 1.086, 20.707], [-0.083, 4.931, 21.195], [1.67, 6.333, 20.712], [6.918, 10.179, 21.194], [-0.021, 0.066, 19.115], [3.418, 3.498, 22.722], [9.268, 5.592, 16.656], [6.916, 4.931, 21.195], [3.418, 10.18, 21.2], [9.162, 2.96, 17.827], [8.57, 0.284, 17.231], [4.404, 4.217, 16.628], [3.362, 4.99, 19.082], [5.108, 9.307, 17.23], [1.67, 9.06, 20.903], [8.669, 7.598, 22.291], [-0.025, 5.046, 18.936], [3.417, 6.306, 22.667], [-0.082, 1.056, 22.666], [5.165, 3.812, 20.9], [8.312, 7.749, 17.21], [6.918, 8.747, 22.72], [3.342, -0.154, 19.148], [1.058, 3.257, 15.005], [7.144, 5.048, 19.022], [2.718, 0.919, 14.896], [4.722, 1.57, 12.47], [9.088, 7.152, 15.671], [5.744, 6.29, 13.254], [4.121, 6.942, 15.693], [9.902, 8.658, 15.532], [1.898, 8.159, 15.398], [6.878, -0.102, 19.142], [7.327, 3.062, 14.766], [4.487, 7.709, 17.216], [0.018, 7.594, 18.531], [3.022, 7.718, 18.118], [6.658, 4.546, 15.236], [1.743, 6.539, 15.174], [10.32, 0.901, 14.587]]}, "run_times": ["melt and quench of 2 cells with the learned potential PET-MAD, 64 runs (158 atoms): 4,164 to 5,514 s each on 4 vCPUs (AMD EPYC).", "r²SCAN relaxation, 128 runs (158 atoms): 107 to 878 s each on 16 vCPUs (AMD EPYC, Intel Xeon).", "HSE06 single point, 4 runs (158 atoms): 490 to 1,251 s each on 16 vCPUs (AMD EPYC, Intel Xeon)."]}